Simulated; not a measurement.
{"formula": "CsK2AgBr4", "space_group": "Cmcm", "property": "electric field gradients and quadrupole couplings", "method": {"name": "r²SCAN+rVV10", "program": "dft", "known_error": "In our tests on 74 crystals, 83 quadrupole couplings of various elements lay typically 10% from the measured ones, and within 25% four times in five, though small ones can be far off."}, "notes": ["The gradients are for atoms at rest. Vzz is the tensor's principal value of largest size. A coupling is the size of eQVzz/h, for the isotope's tabulated quadrupole moment Q (Stone, IAEA, INDC(NDS)-0833, 2021). A site's number counts its element's sites in the structure's order.", "The remaining notes are on the crystal's structure and ground state.", "r²SCAN+rVV10 puts Cu's and Ag's filled d levels too high, so such a compound's gap is typically 1 to 2 eV too narrow, and can close."], "structure": {"cell": {"a": 4.621, "b": 15.647, "c": 15.827}, "sites": [["Cs", "4c", 0, 0.1139, 0.25], ["K", "8f", 0, 0.3698, 0.0535], ["Ag", "4c", 0, 0.8448, 0.25], ["Br", "4a", 0, 0, 0], ["Br", "4c", 0, 0.436, 0.25], ["Br", "8f", 0, 0.2641, 0.6191]], "relaxed_in": "r²SCAN+rVV10", "starting_structure": "a calculated one from the Alexandria database"}, "values": {"sites": {"Cs": {"Vzz_1e21_V_per_m2": -0.42, "asymmetry": 0.18, "isotope": "133Cs", "quadrupole_coupling_size_MHz": 0.035, "highest_NQR_line_MHz": 0.008}, "K": {"Vzz_1e21_V_per_m2": 0.6, "asymmetry": 0.2, "isotope": "39K", "quadrupole_coupling_size_MHz": 0.876, "highest_NQR_line_MHz": 0.441}, "Ag": {"Vzz_1e21_V_per_m2": -0.52, "asymmetry": 0.57}, "Br1": {"Vzz_1e21_V_per_m2": 1.16, "asymmetry": 0.1, "Vzz_axis": "at 79° to its shortest bond (to K)", "isotope": "79Br", "quadrupole_coupling_size_MHz": 8.69, "highest_NQR_line_MHz": 4.35}, "Br2": {"Vzz_1e21_V_per_m2": 15.5, "asymmetry": 0.71, "Vzz_axis": "along a", "isotope": "79Br", "quadrupole_coupling_size_MHz": 116, "highest_NQR_line_MHz": 62.5}, "Br3": {"Vzz_1e21_V_per_m2": 12.9, "asymmetry": 0.03, "Vzz_axis": "towards a neighbouring Ag", "isotope": "79Br", "quadrupole_coupling_size_MHz": 96.4, "highest_NQR_line_MHz": 48.2}}}, "ground_state": {"method": "r²SCAN+rVV10", "program": "dft", "energy_above_hull_meV_per_atom": 18, "magnetic_order": "none"}, "notes_on_the_results": {"notes": ["By Löwdin's projections, Br1's p orbital along the axis of Vzz holds 1.92 electrons, and the two across it 1.92 each on average; Br2's p orbital along the axis of Vzz holds 1.78 electrons, and the two across it 1.89 each on average; Br3's p orbital along the axis of Vzz holds 1.83 electrons, and the two across it 1.89 each on average. These counts move charge from anions to cations, so they compare only between sites with like neighbours, and to about 0.03 electron. In our tests an imbalance of under 0.2 electron followed the gradient poorly."]}, "run_times": {"this_property": ["r²SCAN+rVV10 single point with electric field gradients (16 atoms, 80 k-points): 18 s on 16 vCPUs (Intel Xeon).", "r²SCAN+rVV10 single point (16 atoms, 80 k-points): 28 s on 16 vCPUs (Intel Xeon).", "Together these used 12 vCPU-minutes."]}}